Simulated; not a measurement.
{"formula": "BaTiO3", "space_group": "R3m", "property": "a dopant's or impurity's charge states, levels and formation energy", "of": {"defect": "interstitial Mn"}, "series": ["Guests between the atoms in BaTiO3 (R3m)", "Mn between the atoms in different crystals"], "results": {"r²SCAN": {"method": {"name": "r²SCAN supercell at one k-point, searched from several starting structures in PBEsol, corrected for its size, and set against HSE06's band edges", "program": "VASP 6.6.1 for the supercells and the alignment of the band edges, and our DFT code for the host's permittivities, gap in HSE06 and competing phases, with our own scripts for the search, the relaxations and the size correction", "known_error": "As it's run here, against 10 measured levels of interstitials (all in Si or Ge), this method was 0.08 eV off on average, or 7% of the gap (18% at worst), where guessing mid-gap is 27% off. Any that it didn't find in the gap (2) count as at its edge. That passed our mark. The tests of the method as it's run here weren't blind: the calculation, and our rules for which values count, were refined after results on those cases had been seen, though nothing was fitted to them. Formation energies were checked only for 8 interstitial 3d metals in Si, and were 0.43 eV (16%) from measured ones on average, and mostly too low.", "formation_energies": "They are VASP's, all lowered by 0.50 eV, which is our DFT code's difference from it on single points at a charge of +3, each with its own elements. That is because VASP's PAW files here are lighter. The codes' difference can change with the guest's valence and bonds, so at another charge most of that shift may not apply."}, "values": {"host_band_gap_in_HSE06_eV": 3.96, "stable_charges": null, "transition_levels": [{"charges": "+3/+2", "above_valence_band_eV": 3.05, "below_conduction_band_eV": 0.91}, {"charges": "+2/+1", "above_valence_band_eV": null, "below_conduction_band_eV": null}], "formation_energy_with_fermi_level_at_valence_band_top_eV": {"+3": -5.76, "+2": -2.71, "+1": null}, "formation_energy_with_fermi_level_in_mid_gap_eV": 0.17, "growth_for_these_energies": {"favours_the_defect": "most", "chemical_potentials_from_elements_at_0_K_eV": {"Mn": 0.0}, "in_equilibrium_with": ["elemental Mn"]}, "unpaired_electrons": {"+3": 4, "+2": 3}, "capture_of_a_carrier": {"charge_before": 2, "captures": "hole", "zero_phonon_line_eV": 3.05, "relaxation_energy_eV": 0.48, "mean_phonon_energy_meV": 70, "huang_rhys_factor": 6.8, "classical_barrier_to_nonradiative_capture_eV": 3.49, "emission_peak_if_radiative_eV": 2.58, "emission_width_at_300_K_eV": 0.46}}, "bader_charges": {"method": "Bader's partition of r²SCAN's density in our DFT code, on VASP's structures and spins, in units of e. They are usually much smaller than formal charges.", "by_the_cell's_charge": {"+4": {"guest": 1.66, "nearest_neighbours": [{"element": "O", "count": 4, "mean_charge": -1.21, "in_the_perfect_crystal": -1.29}]}, "+3": {"guest": 1.61, "nearest_neighbours": [{"element": "O", "count": 4, "mean_charge": -1.26, "in_the_perfect_crystal": -1.29}]}, "+2": {"guest": 1.31, "nearest_neighbours": [{"element": "O", "count": 4, "mean_charge": -1.29, "in_the_perfect_crystal": -1.29}]}, "−1": {"guest": 0.84, "nearest_neighbours": [{"element": "O", "count": 4, "mean_charge": -1.3, "in_the_perfect_crystal": -1.29}]}}}, "second_code": {"method": "Our DFT code repeated the stable states in r²SCAN as single points on VASP's structures and spins, with its own PAW files and its own energies of the elements. It then searched each for a lower electronic state, with the spin free and the atoms held. The structures, the band edges, any change in a larger supercell and any hydrogen-like estimate are taken from the first calculation, so those aren't checked.", "levels_above_valence_band": {"(+3/+2)": {"VASP_eV": 3.05, "dft_eV": 3.08, "difference_as_percent_of_the_gap": 0.8}}, "formation_energy_from_the_elements_in_mid_gap": {"dft_eV": 0.17, "difference_as_percent": -74.3}, "search_by_charge": {"+4": "It found no state more than 0.05 eV lower.", "+3": "It found no state more than 0.05 eV lower.", "+2": "It found no state more than 0.05 eV lower.", "−1": "It found a state 0.77 eV below its first run, with opposed moments and no net spin."}}}, "HSE06": {"method": {"name": "HSE06 supercell at one k-point, with the atoms relaxed from where r²SCAN left them after a search in PBEsol, and also from where the other hybrid did, and corrected for its size", "program": "Our DFT code, after the semilocal runs in VASP 6.6.1, with our own scripts for the search, the relaxations and the size correction", "known_error": "As it's run here, against 9 measured levels of interstitials (all in Si or Ge), this method was 0.13 eV off on average, or 12% of the gap (28% at worst), where guessing mid-gap is 26% off. Any that it didn't find in the gap (2) count as at its edge. That missed our pass mark, since it lacked over a fifth of the levels. It gave no value for 1 more. The tests of the method as it's run here weren't blind: the calculation, and our rules for which values count, were refined after results on those cases had been seen, though nothing was fitted to them."}, "values": {"host_band_gap_eV": 4.16, "stable_charges": null, "transition_levels": [{"charges": "+3/+2", "above_valence_band_eV": 3.13, "below_conduction_band_eV": 1.02}, {"charges": "+2/-1", "above_valence_band_eV": null, "below_conduction_band_eV": null}], "capture_of_a_carrier": {"charge_before": 2, "captures": "hole", "zero_phonon_line_eV": 3.13, "relaxation_energy_eV": 0.65, "mean_phonon_energy_meV": 73, "huang_rhys_factor": 8.8, "classical_barrier_to_nonradiative_capture_eV": 2.38, "emission_peak_if_radiative_eV": 2.49, "emission_width_at_300_K_eV": 0.54}}}, "DD-RSH-CAM": {"method": {"name": "DD-RSH-CAM supercell at one k-point, with the atoms relaxed from where r²SCAN left them after a search in PBEsol, and also from where the other hybrid did, and corrected for its size", "program": "Our DFT code, after the semilocal runs in VASP 6.6.1, with our own scripts for the search, the relaxations and the size correction", "known_error": "As it's run here, against 9 measured levels of interstitials (all in Si or Ge), this method was 0.23 eV off on average, or 20% of the gap (54% at worst), and mostly too high, where guessing mid-gap is 26% off. Any that it didn't find in the gap (2) count as at its edge. That missed our pass mark, since it lacked over a fifth of the levels. It gave no value for 1 more. The tests of the method as it's run here weren't blind: the calculation, and our rules for which values count, were refined after results on those cases had been seen, though nothing was fitted to them."}, "values": {"host_band_gap_eV": 5.19, "stable_charges": null, "transition_levels": [{"charges": "+5/+3", "above_valence_band_eV": 1.08, "below_conduction_band_eV": 4.11}, {"charges": "+3/+2", "above_valence_band_eV": 3.49, "below_conduction_band_eV": 1.7}, {"charges": "+2/-1", "above_valence_band_eV": null, "below_conduction_band_eV": null}], "capture_of_a_carrier": {"charge_before": 2, "captures": "hole", "zero_phonon_line_eV": 3.49, "relaxation_energy_eV": 1.78, "mean_phonon_energy_meV": 67, "huang_rhys_factor": 26.5, "classical_barrier_to_nonradiative_capture_eV": 0.41, "emission_peak_if_radiative_eV": 1.72, "emission_width_at_300_K_eV": 0.88}}}}, "formation_energy_from_the_elements_in_mid_gap": {"about": "The guest comes from its element at 0 K, and any atom that it replaces returns to its own, so no compound limits their chemical potentials. The Fermi level is in the middle of HSE06's gap, and each method has its own lowest charge there. The elements have r²SCAN's structures and magnetic orders in each method, but for weak moments and moves worth under 0.05 eV, and any change that r²SCAN found in a larger supercell is added in each. Unless it's noted otherwise, the r²SCAN and rev-vdW-DF2 values are VASP's, shifted by our DFT code's difference from it on single points in r²SCAN. The HSE06 value comes from the same code and supercells as its levels, with no dispersion forces. The rev-vdW-DF2 value comes from single points in VASP on r²SCAN's structures and spins, at each charge within 0.5 eV of the lowest in r²SCAN. HSE06's and rev-vdW-DF2's formation energies haven't been checked against measurements. The shift of VASP's values is 0.50 eV downwards.", "r²SCAN": {"program": "VASP, shifted towards our DFT code", "charge": 3, "energy_eV": 0.17}, "HSE06": {"no_value": "It isn't settled in this method."}, "rev-vdW-DF2": {"program": "VASP, shifted towards our DFT code", "charge": 3, "energy_eV": 0.91}, "agreement": {"on_the_sign": "they agree", "spread_eV": 0.74, "spread_as_percent_of_the_mean_size": 137}}, "explaining_quantities": {"about": "These are for the first supercell, and the charges that came out stable, except those whose energy is only an estimate. Each functional relaxes from the last one's structure, and stops once it's predicted to gain under 8 meV more (16 in r²SCAN, after its first step), so distances may be a few hundredths of an Å off its own minimum, or still the last one's. One k-point can split bonds that should be equal, by as much as 6% for a soft centre in a narrow gap, and so a splitting of that size doesn't show a real distortion. A guest's move off its site may be false too. Orbitals are Kohn–Sham ones at the supercell's one k-point, which misses the band edges, and count from that functional's own valence-band top with no correction for the cell's charge, so they aren't transition levels. The nearest atoms needn't all be bonded.", "host_band_edges_on_r²SCAN's_structure_with_the_mean_potentials_aligned": {"r²SCAN": {"valence_band_top_eV": 0.0, "conduction_band_bottom_eV": 2.83}, "HSE06": {"valence_band_top_eV": -0.73, "conduction_band_bottom_eV": 3.23}}, "host_static_permittivity_in_r²SCAN_principal_values": [23.8, 46.5, 46.5], "r²SCAN": {"moments_and_shares": "within VASP's atomic spheres", "by_charge": {"+4": {"is_settled": false, "nearest_atoms_Å": {"O": [1.83, 1.84, 1.85, 1.85]}, "largest_move_of_a_host_atom_Å": 0.54, "the_cell's_moment_μB": 3, "moment_on_the_guest_μB": 3.29, "highest_filled_orbital": {"eV": -0.06, "percent_on_the_guest": 17}, "lowest_empty_orbital": {"eV": 0.05, "percent_on_the_guest": 15}}, "+3": {"is_settled": false, "nearest_atoms_Å": {"O": [1.86, 1.86, 1.87, 1.87]}, "largest_move_of_a_host_atom_Å": 0.56, "the_cell's_moment_μB": 4, "moment_on_the_guest_μB": 3.45, "highest_filled_orbital": {"eV": -0.05, "percent_on_the_guest": 13}, "lowest_empty_orbital": {"eV": 2.5, "percent_on_the_guest": 71}}, "+2": {"is_settled": false, "nearest_atoms_Å": {"O": [1.89, 1.89, 1.9, 1.9]}, "largest_move_of_a_host_atom_Å": 0.59, "the_cell's_moment_μB": 3, "moment_on_the_guest_μB": 2.83, "highest_filled_orbital": {"eV": 2.58, "percent_on_the_guest": 64}, "lowest_empty_orbital": {"eV": 2.65, "percent_on_the_guest": 10}}, "-1": {"is_settled": false, "nearest_atoms_Å": {"O": [1.94, 1.95, 1.96, 2.04]}, "the_cell's_moment_μB": 0, "highest_filled_orbital": {"eV": 2.65, "percent_on_the_guest": 68}, "lowest_empty_orbital": {"eV": 2.86, "percent_on_the_guest": 11}}}}, "HSE06": {"moments_and_shares": "Hirshfeld's and Voronoi's, in our DFT code", "by_charge": {"+5": {"is_settled": false, "nearest_atoms_Å": {"O": [1.85, 1.85, 1.86, 1.87]}, "largest_move_of_a_host_atom_Å": 0.59, "the_cell's_moment_μB": 4, "moment_on_the_guest_μB": 3.43, "highest_filled_orbital": {"eV": -0.1, "percent_on_the_guest": 4}, "lowest_empty_orbital": {"eV": 1.73, "percent_on_the_guest": 0}}, "+3": {"is_settled": false, "nearest_atoms_Å": {"O": [1.85, 1.85, 1.86, 1.86]}, "largest_move_of_a_host_atom_Å": 0.62, "the_cell's_moment_μB": 4, "moment_on_the_guest_μB": 3.43, "highest_filled_orbital": {"eV": -0.05, "percent_on_the_guest": 3}, "lowest_empty_orbital": {"eV": 4.1, "percent_on_the_guest": 32}}, "+2": {"is_settled": false, "nearest_atoms_Å": {"O": [1.89, 1.9, 1.9, 1.9]}, "largest_move_of_a_host_atom_Å": 0.62, "the_cell's_moment_μB": 3, "moment_on_the_guest_μB": 2.67, "highest_filled_orbital": {"eV": 2.62, "percent_on_the_guest": 74}, "lowest_empty_orbital": {"eV": 4.12, "percent_on_the_guest": 1}}, "-1": {"is_settled": false, "nearest_atoms_Å": {"O": [1.9, 1.9, 1.9, 1.9]}, "largest_move_of_a_host_atom_Å": 0.62, "the_cell's_moment_μB": 2, "moment_on_the_guest_μB": 2.63, "highest_filled_orbital": {"eV": 2.42, "percent_on_the_guest": 4}, "lowest_empty_orbital": {"eV": 4.03, "percent_on_the_guest": 1}}}}, "DD-RSH-CAM": {"moments_and_shares": "Hirshfeld's and Voronoi's, in our DFT code", "by_charge": {"+5": {"is_settled": false, "nearest_atoms_Å": {"O": [1.84, 1.84, 1.86, 1.86]}, "largest_move_of_a_host_atom_Å": 0.61, "the_cell's_moment_μB": 2, "moment_on_the_guest_μB": 3.6, "highest_filled_orbital": {"eV": -0.13, "percent_on_the_guest": 0}, "lowest_empty_orbital": {"eV": 3.27, "percent_on_the_guest": 0}}, "+3": {"is_settled": false, "nearest_atoms_Å": {"O": [1.85, 1.85, 1.86, 1.86]}, "largest_move_of_a_host_atom_Å": 0.64, "the_cell's_moment_μB": 4, "moment_on_the_guest_μB": 3.6, "highest_filled_orbital": {"eV": -0.08, "percent_on_the_guest": 0}, "lowest_empty_orbital": {"eV": 5.16, "percent_on_the_guest": 1}}, "+2": {"is_settled": false, "nearest_atoms_Å": {"O": [2.0, 2.0, 2.01, 2.01]}, "largest_move_of_a_host_atom_Å": 0.62, "the_cell's_moment_μB": 5, "moment_on_the_guest_μB": 4.37, "highest_filled_orbital": {"eV": 1.49, "percent_on_the_guest": 36}, "lowest_empty_orbital": {"eV": 5.13, "percent_on_the_guest": 2}}, "-1": {"is_settled": false, "nearest_atoms_Å": {"O": [1.97, 2.01, 2.02, 2.05]}, "largest_move_of_a_host_atom_Å": 0.6, "the_cell's_moment_μB": 4, "moment_on_the_guest_μB": 4.34, "highest_filled_orbital": {"eV": 2.49, "percent_on_the_guest": 1}, "lowest_empty_orbital": {"eV": 5.31, "percent_on_the_guest": 1}}}}}, "structure": {"host": {"relaxed_in": "r²SCAN", "relaxed_by": "our DFT code", "cell": {"a": 5.68, "c": 6.994}, "sites": [["Ba", "3a", 0, 0, 0], ["Ti", "3a", 0, 0, 0.4865], ["O", "9b", 0.1634, 0.8366, 0.3496]], "starting_structure": "a measured one from the Crystallography Open Database"}, "defect_in_r²SCAN": {"supercell_vectors_Å": [[-5.68, 6.558, -4.663], [2.84, 8.198, 4.663], [5.68, 6.558, -4.663]], "the_16_nearest_atoms_from_the_guest_by_charge_Å": {"+4, not settled": [["O", 1.29, 0.73, 1.08], ["O", -1.29, -0.77, -1.07], ["O", 1.29, -0.78, -1.07], ["O", -1.3, 0.74, 1.09], ["Ba", -0.04, -2.07, 1.41], ["Ba", -0.02, 2.05, -1.52], ["Ti", -0.03, 1.8, 2.35], ["Ti", 2.96, 0.06, -0.1], ["Ti", -2.99, 0.07, -0.09], ["Ti", -0.01, -1.64, -2.54], ["O", 2.78, 1.6, -1.15], ["O", -2.79, 1.6, -1.16], ["O", 0.0, 3.23, 1.18], ["O", 2.78, -1.7, 1.18], ["O", -2.8, -1.68, 1.17], ["O", -0.01, -0.03, -3.49]], "+3, not settled": [["O", -0.01, -1.52, 1.07], ["O", 1.3, 0.77, 1.09], ["O", -1.33, -0.75, -1.07], ["O", -0.02, 1.54, -1.06], ["Ba", -1.81, 1.07, 1.41], ["Ba", 1.82, -1.04, -1.49], ["Ti", 1.56, -0.9, 2.35], ["Ti", -1.39, -2.62, -0.1], ["Ti", 1.56, 2.52, -0.09], ["Ti", -1.39, 0.81, -2.5], ["O", 0.0, 0.01, -3.43], ["O", 2.81, -1.62, 1.16], ["O", 2.8, 1.66, -1.16], ["O", -0.02, -3.27, -1.16], ["O", -0.05, 0.03, 3.49], ["O", -2.91, -1.58, 1.22]], "+2, not settled": [["O", -0.02, -1.54, 1.1], ["O", 1.32, 0.79, 1.11], ["O", -0.03, 1.56, -1.08], ["O", -1.37, -0.76, -1.08], ["Ba", -1.86, 1.08, 1.4], ["Ba", 1.8, -1.03, -1.52], ["Ti", 1.52, -0.87, 2.3], ["Ti", -1.4, -2.57, -0.13], ["Ti", 1.52, 2.51, -0.12], ["Ti", -1.4, 0.81, -2.5], ["O", 2.79, -1.62, 1.17], ["O", -0.01, 0.02, -3.45], ["O", 2.79, 1.67, -1.18], ["O", -0.04, -3.26, -1.18], ["O", -0.07, 0.04, 3.49], ["O", -2.94, -1.58, 1.21]], "-1, not settled": [["O", -1.37, 0.8, 1.12], ["O", 0.17, -1.64, 1.04], ["O", 0.15, 1.51, -1.24], ["O", 1.46, -0.81, -1.16], ["Ba", 1.94, 0.89, 1.3], ["Ba", -1.62, -1.06, -1.6], ["Ti", -1.24, 2.29, -0.12], ["Ti", -1.24, -0.86, 2.15], ["Ti", 1.52, -2.54, -0.19], ["Ti", 1.52, 0.72, -2.5], ["O", 0.18, 3.17, 1.08], ["O", -2.72, -1.73, 1.03], ["O", -2.72, 1.56, -1.3], ["O", 0.17, -0.04, 3.42], ["O", 0.12, -3.29, -1.27], ["O", 0.12, -0.09, -3.59]]}}}, "notes": {"on all the methods": ["Charges from +5 to −1 were calculated, in a supercell of 60 atoms whose images lie 9.8 Å apart. There, at one mean-value k-point, away from Γ, VASP relaxed 213 defect structures with PBEsol, and then, with r²SCAN, the best at each charge that the defect held. A relaxation stops, often at its first step in the second functional, once it is predicted to gain under 4 meV more in the first or 8 meV in the second (16 after its first step), and that gain is counted. One that runs out of steps may have up to 50 meV left. The size correction (after Kumagai and Oba) uses a static permittivity of 24 to 47 by axis. Of the structures in PBEsol, 144 began from random places, at charges of +5, +4, +3, +2, 0 and −1, and four of these came to no usable end. An earlier best structure at each such charge was also relaxed further in PBEsol, towards a tolerance of 0.2 meV. Where PBEsol left other forms near the best there, the lowest few were relaxed in r²SCAN too. Last, three in PBEsol began from the best structure of a nearby charge. That stage, with its finds carried to nearby charges, lowered the first supercell's own state by 0.10 eV at +3, 0.14 eV at +2 and 0.13 eV at −1.", "With r²SCAN, VASP also ran the states that are stable or nearly so in a larger supercell, of 130 atoms whose images lie 12.7 Å apart, but at a charge of −1, a carrier that was held in the first cell didn't stay localised there by our test, which can be too strict. So they all keep the first cell's energies, of which that state's is less sure than usual.", "Only its likeliest places and some random ones were calculated, so a lower one may have been missed.", "A guest that takes a host atom's site, and leaves that atom between the others, can count as this defect too, but the search often misses such forms. The values aren't compared with those of the two as separate defects, which may cost less.", "Only the nearest neighbours are listed, so longer bonds may be left out.", "Every value leaves out spin–orbit coupling, which in r²SCAN hardly changes the host's gap.", "The host was relaxed with its symmetry kept. On a coarser k-mesh that both codes took, VASP's gap with the supercell's PAW files differs from our DFT code's in HSE06 by −0.079 eV (−2.0%), and in DD-RSH-CAM by −0.089 eV (−1.8%). The conduction-band bottom is set by our DFT code's gap, so depths below it from VASP's cells would change by as much against VASP's own.", "DD-RSH-CAM's share of exact exchange comes from the electronic permittivity in r²SCAN, and wasn't made self-consistent. Fitted to the screening in the random-phase approximation on r²SCAN's bands, its inverse range is 1.46 Å⁻¹.", "The search can still miss a lower structure. In 91 settled defects of a random sample, twelve further random starting structures at each charge that they held lowered the least energy at some Fermi level by over 0.1 eV in 11, in r²SCAN's first supercell. The median of those falls was 0.4 eV (17% of the gap), and the largest 1.9 eV. Counting unstable charges too, 27 of 424 states fell by over 0.1 eV. This record's search had one more round than was tested there, and how often that still misses a structure wasn't measured.", "At a charge of +3, +2 and −1, the search's last stage replaced its earlier state, for a gain of under 0.5 eV. That earlier state could still be the lower in a larger supercell or a hybrid.", "To scale any error here, 0.1 eV is 2.5% of this crystal's gap in HSE06. The tests and other runs of ours that the methods' notes cite mostly used earlier builds of the programs."], "on r²SCAN": ["At a charge of −1, r²SCAN in our DFT code has a state with opposed moments and no net spin that lies 0.77 eV lower on the same structure. It has a carrier in a wide orbital, which that functional's narrow gap favours, so it may be false.", "Aligned by the mean electrostatic potential, HSE06's valence-band top lies 0.73 eV below r²SCAN's, and its conduction-band bottom 0.41 eV above r²SCAN's, whose gap is 2.83 eV with the supercell's settings. Unless it is said below, a deep level stays put while those edges move, so its depth changes by that edge's shift.", "The level (+2/+1) isn't given: a further electron may well be held like the one before it, but this method can't show how deeply. It isn't clear whether one of its orbitals shifts with a band edge from r²SCAN to HSE06, which leaves its level (+4/+3) unsettled.", "At a charge of +3, with four unpaired electrons and 90% of the atoms' spin on one Mn, it has 4 O at 1.86 Å. At a charge of +2, with three unpaired electrons and 89% of the atoms' spin on one Mn, it has 4 O at 1.90 Å. At a charge of +4, with three unpaired electrons and 78% of the atoms' spin on one Mn, it has 4 O at 1.84 Å. At a charge of −1, it has 4 O at 1.94 to 2.04 Å.", "At a charge of +2 the defect can capture a hole from the valence-band top, which frees 3.05 eV. The atoms then move, by 1.1 amu^½ Å in mass-weighted distance, and give 0.48 eV to phonons, so the emission peaks at 2.58 eV. Of that relaxation, 0.32 eV is the correction for the cell's size, mostly for the ions' polarisation beyond it. The motion and its forces are only those within the cell. By the forces that set off that motion, the phonons' mean energy is 70 meV, and so the Huang–Rhys factor is 6.8. That makes the band 0.43 eV wide at half its height in the cold, and 0.46 eV at 300 K. The two states' parabolas cross 3.5 eV up, which is the classical barrier to capture without light. Any error in HSE06's gap passes into these energies. Stiff modes rule the phonons' mean energy, so the Huang–Rhys factor is a lower bound. This isn't the light of a transition within Mn's own d or f shells, which wasn't calculated. The hole is taken from its band's edge, though by this method it first traps itself in this crystal, by 0.28 eV, which would lower the zero-phonon line by as much. In our tests of an earlier version of this method in GaN, emission peaks were 0.15 to 0.9 eV too low, or 4 to 26% of its gap.", "Where Mn has a partly filled d or f shell, its levels are less sure, since r²SCAN misplaces such a shell. At a charge of −1 a state with two unpaired electrons lay lowest in PBEsol, but had some of its charge in a band. So the one that was kept, with no unpaired electrons, may be an excited state, and that charge more stable than it seems. At a charge of +5 a state with four unpaired electrons lay lowest in PBEsol, but had some of its charge in a band. So the one that was kept, with two unpaired electrons, may be an excited state, and that charge more stable than it seems.", "These further numbers aren't settled. A state at a charge of +1 isn't counted, since some of the charge is in a band. If it is counted, then by r²SCAN's own states, at +5, +4, +3, +2, +1, 0 and −1, (+2/−1) lies 0.09 eV below the conduction-band bottom, the metastable (+2/+1) lies 0.08 eV below the conduction-band bottom and (+1/0) lies 0.33 eV inside the conduction band. A carrier in a wide orbital is counted from its band edge there, and moves with it from r²SCAN to HSE06. The energy of so spread an electron depends on the cell. At its one k-point, the perfect crystal's lowest empty level lies 0.00 eV above the conduction-band bottom.", "The energy at a charge of +4 turns on whether one of its orbitals shifts with a band edge from r²SCAN to HSE06, so neither that nor its levels are settled. Whether a charge more positive than +3 is stable isn't known, since that turns on an energy that this method can't give. Whether a charge more negative than +1 is stable isn't known, since that turns on an energy that this method can't give.", "These numbers aren't settled, and are only for information. The charges that came out stable are +4, +3, +2 and −1. A bound isn't a run's energy, but that of the next charge with a weakly bound carrier added. Counted from the valence-band top, the runs put the level (+4/+3) at 0.50 eV and the level (+2/−1) at 3.87 eV.", "With the Fermi level less than 1.92 eV above the valence-band top its energy is below zero, so it would form until it had pushed the Fermi level back.", "In such a compound of Ti, HSE06's gap may be too wide as well as too narrow, and the levels' depths err with it. The edges' error also passes into the formation energies of charged states, and of those with a shallow or localised carrier.", "The chemical potentials rest on energies at 0 K in r²SCAN, by our DFT code, of the elements, the host and any competing phases, each relaxed within its symmetry and searched for lower magnetic states in small cells. Those phases were picked from lists of known and predicted crystals by earlier calculations and learned potentials' estimates, so one may have been missed. Unmeasured cells that seem to be only the host with a little of the guest weren't counted."], "on HSE06": ["Our DFT code then relaxed the perfect cell and twelve of the defect's structures in HSE06, on the same lattice. The perfect cell's atoms moved by up to 0.04 Å, which gained 0.24 eV, and the defect's structures were given the same moves beforehand. The valence-band top and the gap of 4.16 eV are HSE06's by our DFT code for the crystal's own cell, whose atoms were relaxed likewise, but on a k-mesh and with its symmetry kept. That widened the gap by 0.20 eV.", "At a charge of +5 the last holes include some on the host's atoms, up to 4.6 Å from the guest. Their level of 0.25 eV is hardly deeper, if at all, than that of a hole in the perfect crystal, which we estimate at 0.35 eV. So that charge isn't counted. Whether a charge more positive than +3 is stable isn't known.", "At each structure's end our DFT code searched for a lower electronic state, with the net spin free. The atoms were held in that search, so it can miss a state that is lower only once they have moved. For the states that count it found none more than 0.03 eV lower.", "At a charge of +5 the defect was also relaxed from the structure and spin that it has in DD-RSH-CAM, which gave no clearly lower state that it holds tightly. At a charge of +4 the defect was also relaxed from the structure and spin that it has in DD-RSH-CAM, which gave the state that counts, whose gain on relaxing is from there. At a charge of +2 the defect was also relaxed from the structure and spin that it has in DD-RSH-CAM, which gave no clearly lower state that it holds tightly. At a charge of −1 the defect was also relaxed from the structure and spin that it has in DD-RSH-CAM, which gave no clearly lower state that it holds tightly.", "As the Fermi level rises through the gap, the defect's charge seems to go from +5 to +3, then +2, then −1. (+5/+3) isn't settled, and came out 0.25 eV above the valence-band top and 3.91 eV below the conduction-band bottom. It takes more than one electron at once, but there the charge +4 lies 0.01 eV higher, so near that a negative U isn't shown. (+3/+2) lies 3.13 eV above the valence-band top and 1.02 eV below the conduction-band bottom. (+2/−1) isn't settled: at a charge of +1, a further electron may well be held like the one before it, but this method can't show by how much. The charge of −1 may not be stable at all, since the state at a charge of 0 may lie lower.", "Counting from the valence-band top, the study from r²SCAN's energies, in HSE06's gap of 3.96 eV on r²SCAN's structure, has (+4/+3) at 0.50 eV; (+3/+2) at 3.05 eV; (+2/−1) unsettled at 3.87 eV. Not all of that study's levels are settled.", "At a charge of +3, with four unpaired electrons and 86% of the atoms' spin on one Mn, it has 4 O at 1.86 Å. At a charge of +2, with three unpaired electrons and 89% of the atoms' spin on one Mn, it has 4 O at 1.90 Å. At a charge of +5, with four unpaired electrons and 59% of the atoms' spin on one Mn, it has 4 O at 1.86 Å. At a charge of −1, with two unpaired electrons and 47% of the atoms' spin on one Mn, it has 4 O at 1.90 Å.", "The defect's own relaxation in HSE06 gained 0.92 eV at +5, 0.03 eV at +4, 0.09 eV at +3, 0.07 eV at +2, 0.18 eV at 0 and 1.30 eV at −1.", "At a charge of +2 the defect can capture a hole from the valence-band top, which frees 3.13 eV. The atoms then move, by 1.2 amu^½ Å in mass-weighted distance, and give 0.65 eV to phonons, so the emission peaks at 2.49 eV. Of that relaxation, 0.39 eV is the correction for the cell's size, mostly for the ions' polarisation beyond it. The motion and its forces are only those within the cell. By the forces that set off that motion, the phonons' mean energy is 73 meV, and so the Huang–Rhys factor is 8.8. That makes the band 0.51 eV wide at half its height in the cold, and 0.54 eV at 300 K. The two states' parabolas cross 2.4 eV up, which is the classical barrier to capture without light. Any error in HSE06's gap passes into these energies. Stiff modes rule the phonons' mean energy, so the Huang–Rhys factor is a lower bound. This isn't the light of a transition within Mn's own d or f shells, which wasn't calculated. This hybrid's light, as it's calculated here, wasn't checked against measurement.", "Where Mn has a partly filled d or f shell, its levels are less sure, since its starting structures and spins come from semilocal functionals, and a hybrid too can misplace such a shell. That near the valence-band top, and at so high a charge, (+5/+3) may not lie in the gap at all, given the error of the correction for the cell's size. At a charge of +5 the correction for the cell's size is 0.1 eV. It takes the charge as a point, and hasn't been tested here at so high a charge, so what rests on that state is less sure than usual.", "These further numbers aren't settled. By HSE06's own states, at +5, +4, +3, +2, 0 and −1, (+2/−1) lies 0.59 eV below the conduction-band bottom.", "In such a compound of Ti, HSE06's gap may be too wide as well as too narrow, and the levels' depths err with it.", "The search can miss holes that are trapped on separate anions, and the hybrid was given a further start for them only where its notes say so, on one choice of atoms. So a state with several holes may lie lower than any here, by some tenths of an eV or more, which would move or add levels on the valence band's side."], "on DD-RSH-CAM": ["Our DFT code then relaxed the perfect cell and ten of the defect's structures in DD-RSH-CAM, on the same lattice. The perfect cell's atoms moved by up to 0.04 Å, which gained 0.33 eV, and the defect's structures were given the same moves beforehand. The valence-band top and the gap of 5.19 eV are DD-RSH-CAM's by our DFT code for the crystal's own cell, whose atoms were relaxed likewise, but on a k-mesh and with its symmetry kept. That widened the gap by 0.26 eV. DD-RSH-CAM's share of exact exchange falls from 100% at short range to 19% at long range, which is the inverse of the crystal's electronic permittivity, and is half way between at 0.3 Å. Where a band edge is made of d levels whose shell isn't full, DD-RSH-CAM's gap can be far too wide: by 1 to 3 eV in the monoxides from MnO to NiO (Liu et al., 2020, J. Phys.: Condens. Matter 32, 015502). In our tests it is 0.7 eV too wide in TiO₂, whose shell is empty, and in LiCoO₂, whose cobalt has no moment, it is 6.5 eV where HSE06 gives 4.2.", "At each structure's end our DFT code searched for a lower electronic state, with the net spin free. The atoms were held in that search, so it can miss a state that is lower only once they have moved. At a charge of +2 the state that counts is that search's, with five unpaired electrons, and lies 0.65 eV below the state with three unpaired electrons from which the search began, which is part of its gain on relaxing. At a charge of 0 the state that counts is that search's, with three unpaired electrons, and lies 1.65 eV below the state with one unpaired electron from which the search began, which is part of its gain on relaxing. At a charge of −1 the state that counts is that search's, with four unpaired electrons, and lies 0.64 eV below the state with two unpaired electrons from which the search began, which is part of its gain on relaxing.", "At a charge of +2 the defect was also relaxed from the structure and spin that it has in HSE06, which gave no clearly lower state that it holds tightly. At a charge of −1 the defect was also relaxed from the structure and spin that it has in HSE06, which gave no clearly lower state that it holds tightly.", "As the Fermi level rises through the gap, the defect's charge seems to go from +5 to +3, then +2, then −1. (+5/+3) lies 1.08 eV above the valence-band top and 4.11 eV below the conduction-band bottom. It takes more than one electron at once, but there the charge +4 lies 0.05 eV higher, so near that a negative U isn't shown. (+3/+2) lies 3.49 eV above the valence-band top and 1.70 eV below the conduction-band bottom. (+2/−1) isn't settled: at a charge of +1, a further electron may well be held like the one before it, but this method can't show by how much. Whatever that state's energy, the charges +2 and 0 cross 4.82 eV above the valence-band top and 0.37 eV below the conduction-band bottom. The charge of −1 may not be stable at all, since the state at a charge of +1 may lie lower.", "Counting from the valence-band top, the study from r²SCAN's energies, in HSE06's gap of 4.0 eV, has (+4/+3) at 0.50 eV; (+3/+2) at 3.05 eV; (+2/−1) unsettled at 3.87 eV. That puts (+4/+3) 3.46 eV and (+3/+2) 0.91 eV below HSE06's conduction-band bottom. Not all of that study's levels are settled.", "At a charge of +3, with four unpaired electrons and 90% of the atoms' spin on one Mn, it has 4 O at 1.85 Å. At a charge of +2, with five unpaired electrons and 87% of the atoms' spin on one Mn, it has 4 O at 2.00 Å. At a charge of +5, with two unpaired electrons and 61% of the atoms' spin on one Mn, it has 4 O at 1.85 Å. At a charge of −1, with four unpaired electrons and 58% of the atoms' spin on one Mn, it has 4 O at 1.97 to 2.05 Å.", "The defect's own relaxation in DD-RSH-CAM gained 1.99 eV at +5, 1.07 eV at +4, 0.16 eV at +3, 0.78 eV at +2, 2.04 eV at 0 and 2.79 eV at −1.", "At a charge of +2 the defect can capture a hole from the valence-band top, which frees 3.49 eV. The atoms then move, by 1.8 amu^½ Å in mass-weighted distance, and give 1.78 eV to phonons, so the emission peaks at 1.72 eV. Of that relaxation, 0.57 eV is the correction for the cell's size, mostly for the ions' polarisation beyond it. The motion and its forces are only those within the cell. By the forces that set off that motion, the phonons' mean energy is 67 meV, and so the Huang–Rhys factor is 27. That makes the band 0.81 eV wide at half its height in the cold, and 0.88 eV at 300 K. The two states' parabolas cross 0.41 eV up, which is the classical barrier to capture without light. Any error in DD-RSH-CAM's gap passes into these energies. Stiff modes rule the phonons' mean energy, so the Huang–Rhys factor is a lower bound. This isn't the light of a transition within Mn's own d or f shells, which wasn't calculated. This hybrid's light, as it's calculated here, wasn't checked against measurement.", "Where Mn has a partly filled d or f shell, its levels are less sure, since its starting structures and spins come from semilocal functionals, and a hybrid too can misplace such a shell. At a charge of +5 the correction for the cell's size is 0.3 eV. It takes the charge as a point, and hasn't been tested here at so high a charge, so what rests on that state is less sure than usual.", "These further numbers aren't settled. By DD-RSH-CAM's own states, at +5, +4, +3, +2, 0 and −1, (+2/−1) lies 1.21 eV below the conduction-band bottom.", "In the study in r²SCAN, the last hole at a charge of +5 is bound hardly more deeply, if at all, than one that traps itself in the perfect crystal, which gains 0.28 eV with its self-interaction avoided. So it may belong or pass to the host, and that charge may not be stable.", "The search can miss holes that are trapped on separate anions, and the hybrid was given a further start for them only where its notes say so, on one choice of atoms. So a state with several holes may lie lower than any here, by some tenths of an eV or more, which would move or add levels on the valence band's side."]}, "run_times": ["HSE06 single point, with a search for lower states, in our DFT code, 2 runs (60 to 61 atoms): 337 to 482 s each on 8 vCPUs (Intel Xeon).", "HSE06 relaxation, with a search for lower states, in our DFT code, 15 runs (60 to 61 atoms): 485 to 12,621 s each on 8 vCPUs (AMD EPYC, Intel Xeon).", "HSE06 band edges of the host in our DFT code (5 atoms): 7 s on 16 vCPUs (AMD EPYC).", "HSE06 relaxation of the host's own cell in our DFT code (5 atoms): 13 s on 8 vCPUs (AMD EPYC).", "HSE06 band edges of the host in our DFT code (5 atoms): 16 s on 8 vCPUs (Intel Xeon).", "DD-RSH-CAM single point, with a search for lower states, in our DFT code, 2 runs (60 to 61 atoms): 670 to 1,026 s each on 8 vCPUs (Intel Xeon).", "DD-RSH-CAM relaxation, with a search for lower states, in our DFT code, 13 runs (60 to 61 atoms): 395 to 23,901 s each on 8 vCPUs (AMD EPYC, Intel Xeon).", "DD-RSH-CAM band edges of the host in our DFT code (5 atoms): 13 s on 16 vCPUs (AMD EPYC).", "DD-RSH-CAM relaxation of the host's own cell in our DFT code (5 atoms): 23 s on 8 vCPUs (AMD EPYC).", "DD-RSH-CAM band edges of the host in our DFT code (5 atoms): 83 s on 8 vCPUs (Intel Xeon).", "HSE06 single point of a reference in our DFT code (29 atoms): 1,838 s on 8 vCPUs (AMD EPYC).", "r²SCAN single point, with a search for lower states, in our DFT code, 5 runs (60 to 61 atoms): 39 to 893 s each on 8 vCPUs (AMD EPYC, Intel Xeon).", "r²SCAN single point of a reference in our DFT code (29 atoms): 104 s on 8 vCPUs (AMD EPYC)."]}